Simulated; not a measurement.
{"formula": "FeNiSi", "space_group": "Pnma", "property": "orbital make-up of the electronic states", "method": {"name": "r²SCAN, with Löwdin's projections of the states", "program": "our DFT code", "known_error": "In our tests on 61 crystals, our DFT code and VASP agreed within 0.05 eV on a centre and 1 point on a share nine times in ten, but another choice of orbitals often changes a share by 10 to 60% of itself, and typically moves a centre by 0.1 eV, or by 0.3 for an early metal's d and 0.7 for a metal's p."}, "notes": ["Our DFT code projects the states on free atoms' orbitals, made orthogonal by Löwdin's method, and our own script averages over energy, so counts and shares are approximate.", "A shell's centre is the mean energy of the middle 80% of its filled states, over all its element's atoms, and its marks are the means around their 10% and 90% points. Its count includes its share of the bonds, so a formally empty shell has one too.", "Energies are from the Fermi level, and states are counted down to −12 eV, or −17 for Si 3p. A shell may have gaps between its marks, so its centre is a mean and needn't be a level. Weight in a distant band can pull a mark far out, and the centre too.", "Densities of states are of both spins, and are converged to about 5%, except beside narrow peaks and in dips. Those at the Fermi level are averaged over about 0.1 eV, so beside a steep edge they take in its tail.", "The rest of the states lies in shells that aren't named, such as most elements' outer s, or in no orbital, as between the atoms. Most metals' empty p shells aren't projected on, so their neighbours' counts and shares take in part of that weight.", "The remaining notes are on the crystal's structure and ground state.", "r²SCAN puts the magnetic metals Cr, Fe and Co too low in energy beside many of their compounds, so one that has been made can seem unstable, most of all where that element is among its competing phases.", "r²SCAN can give a metal moments that are too large, or that the real one lacks, and can choose the wrong order."], "values": {"filled_shells": {"Fe 3d": {"electrons_per_atom": 6.8, "centre_eV": -2.72, "lower_mark_eV": -5.0, "upper_mark_eV": -0.7}, "Ni 3d": {"electrons_per_atom": 8.9, "centre_eV": -2.74, "lower_mark_eV": -4.7, "upper_mark_eV": -1.3}, "Si 3p": {"electrons_per_atom": 3.2, "centre_eV": -4.66, "lower_mark_eV": -7.3, "upper_mark_eV": -1.6}}, "states_at_the_fermi_level_per_eV_per_atom": 0.33, "mean_states_per_eV_per_atom_in_ranges_from_the_fermi_level": {"−1.5 to 0 eV": 0.73, "−0.3 to 0 eV": 0.3, "0 to 0.3 eV": 0.53, "0 to 1.5 eV": 0.51}, "shares_at_the_fermi_level_percent": {"Fe 3d": 49, "Ni 3d": 29, "Si 3p": 13, "the rest": 8}, "states_at_the_fermi_level_per_eV_per_atom_of_its_element": {"Fe 3d": 0.49, "Ni 3d": 0.29, "Si 3p": 0.13}}, "structure": {"cell": {"a": 5.581, "b": 3.563, "c": 6.871}, "sites": [["Fe", "4c", 0.0391, 0.25, 0.1825], ["Ni", "4c", 0.1448, 0.25, 0.5587], ["Si", "4c", 0.2448, 0.25, 0.8759]], "relaxed_in": "r²SCAN", "starting_structure": "a calculated one from the Materials Project"}, "ground_state": {"method": "r²SCAN", "program": "our DFT code", "energy_above_hull_meV_per_atom": 32, "magnetic_order": "antiferromagnetic"}, "notes_on_the_results": {"notes": ["Within 1.5 eV of the Fermi level the density of states, per eV and atom and averaged over about 0.1 eV, is highest (1.02) at the lower end of that range. Within 1.5 eV of the Fermi level it is lowest (0.24) at −0.10 eV.", "The remaining notes are on the crystal's structure and ground state.", "Against the structure on which the magnetic orders were first compared, the lowest one's relaxation shifts atoms by up to 0.05 Å."]}, "run_times": {"this_property": ["Our DFT code, r²SCAN single point with density of states (12 atoms, 350 k-points, 2,160-point k-mesh for the density of states, spin-polarised): 79 s on 16 vCPUs (AMD EPYC)."]}}